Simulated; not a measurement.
{"formula": "Cs2PdI2Br2", "space_group": "Pmm2", "property": "orbital make-up of the electronic states", "method": {"name": "r²SCAN+rVV10, with Löwdin's projections of the states", "program": "our DFT code", "known_error": "In our tests on 61 crystals, our DFT code and VASP agreed within 0.05 eV on a centre and 1 point on a share nine times in ten, but another choice of orbitals often changes a share by 10 to 60% of itself, and typically moves a centre by 0.1 eV, or by 0.3 for an early metal's d and 0.7 for a metal's p."}, "notes": ["Our DFT code projects the states on free atoms' orbitals, made orthogonal by Löwdin's method, and our own script averages over energy, so counts and shares are approximate.", "A shell's centre is the mean energy of the middle 80% of its filled states, over all its element's atoms, and its marks are the means around their 10% and 90% points. Its count includes its share of the bonds, so a formally empty shell has one too.", "Energies are from the valence-band top, and states are counted down to −12 eV, or −17 for Cs 5p, I 5p and Br 4p. A shell may have gaps between its marks, so its centre is a mean and needn't be a level. Weight in a distant band can pull a mark far out, and the centre too.", "The shares of the highest filled and the lowest empty state are means over any states that are degenerate with them. Those within 0.3 eV can differ, since a flatter band nearby can outweigh that state.", "The rest of the states lies in shells that aren't named, such as most elements' outer s, or in no orbital, as between the atoms. Most metals' empty p shells aren't projected on, so their neighbours' counts and shares take in part of that weight.", "The empty d shell of Cs isn't projected on, so the other atoms' shares take in part of that weight.", "These states are calculated without spin–orbit coupling, which would split Br 4p, Cs 5p and I 5p.", "The remaining notes are on the crystal's structure and ground state.", "In our tests on compounds of Rh, Ir, Pd, Pt or Au with oxygen or a halogen, the gap in r²SCAN+rVV10 was typically 30 to 50% narrower than HSE06's, which may itself be too wide.", "With spin–orbit coupling a gap in r²SCAN+rVV10 is usually too narrow, so it needn't be nearer the real one than the gap without."], "structure": {"cell": {"a": 4.92, "b": 7.968, "c": 7.965}, "sites": [["Cs", "1a", 0, 0, 0], ["Cs", "1b", 0, 0.5, 0.4408], ["Pd", "1c", 0.5, 0, 0.4731], ["I", "2h", 0.5, 0.2324, 0.7043], ["Br", "2h", 0.5, 0.2209, 0.251]], "relaxed_in": "r²SCAN+rVV10", "starting_structure": "a calculated one from the Open Quantum Materials Database"}, "values": {"filled_shells": {"Cs 5p": {"electrons_per_atom": 6.0, "centre_eV": -7.2, "lower_mark_eV": -7.3, "upper_mark_eV": -7.1}, "Pd 4d": {"electrons_per_atom": 9.1, "centre_eV": -1.52, "lower_mark_eV": -3.6, "upper_mark_eV": -0.2}, "I 5p": {"electrons_per_atom": 5.4, "centre_eV": -1.34, "lower_mark_eV": -3.1, "upper_mark_eV": -0.2}, "Br 4p": {"electrons_per_atom": 5.5, "centre_eV": -1.9, "lower_mark_eV": -3.6, "upper_mark_eV": -0.6}}, "shares_within_0.3_eV_of_the_valence_band_top_percent": {"I 5p": 49, "Pd 4d": 36, "Br 4p": 14, "the rest": 2}, "shares_within_0.3_eV_of_the_conduction_band_bottom_percent": {"Pd 4d": 39, "I 5p": 32, "Br 4p": 23, "the rest": 7}, "shares_of_the_highest_filled_state_percent": {"I 5p": 82, "Br 4p": 17}, "shares_of_the_lowest_empty_state_percent": {"Pd 4d": 40, "I 5p": 30, "Br 4p": 22, "the rest": 8}}, "ground_state": {"method": "r²SCAN+rVV10", "program": "our DFT code", "energy_above_hull_meV_per_atom": 54, "magnetic_order": "none"}, "notes_on_the_results": {"notes": ["The highest energy at which Cs 5p holds most of the states is −7.04 eV, and the next band begins 3.15 eV above that."]}, "run_times": {"this_property": ["Our DFT code, r²SCAN+rVV10 single point with density of states (7 atoms, 80 k-points, 539-point k-mesh for the density of states): 65 s on 16 vCPUs (Intel Xeon)."]}}